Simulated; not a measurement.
{"formula": "La2AgAu3Si4", "space_group": "P-4m2", "property": "optical response and colour of a metal", "method": {"name": "r²SCAN", "program": "dft", "known_error": "In our tests on 21 metals, its reflectance near 633 nm missed the measured one by 4 percentage points in the median, but by 19 to 28 in copper, TiN and AuAl₂, and in an earlier test by 38 in VN."}, "notes": ["The spectrum is that of independent particles, without local fields or spin–orbit coupling. The free electrons' damping isn't calculated, but taken as 0.1 eV. The transitions between bands are smeared by 0.1 eV, and their lifetimes, which would smooth peaks and dips, are left out.", "A reflectance is a flat surface's at normal incidence, and the colour is that of its mirror reflection in daylight. They and ε are means over polarisations. The film is free-standing and has that mean ε, and the sunlight is AM1.5G. The sphere is far smaller than the wavelength, and a value for a range is a mean over photon energy. The dip is the lowest clear local minimum from 390 to 750 nm, and its place is only rough.", "r²SCAN puts the filled d bands of Au too high, so any transitions from them begin too low, in a true metal by some tenths of an eV. r²SCAN misplaces the f levels of La, so the transitions from or to them are unreliable.", "The lowest plasmon is taken as the first energy at which ε₁ rises through zero with an ε₂ under 2, or under 5 if that zero is sharp. The strongest peak of energy loss can lie far higher. Over 8 eV ε₁ often grazes zero, so the plasmon can be many eV wide, and another zero could have counted. Its energy hasn't been tested against measurement."], "values": {"unscreened_plasma_energy_of_free_electrons_eV": 4.17, "least_unscreened_plasma_energy_over_polarisations_eV": 3.03, "polarisation_of_plasmon_and_onset": "across c", "lowest_plasmon_eV": 13.41, "interband_onset_eV": null, "reflectance_percent": {"450 nm": 54, "550 nm": 50, "633 nm": 49, "650 nm": 49}, "permittivity_at_633_nm": {"ε1": 4.2, "ε2": 19}, "dip_in_reflectance": {"wavelength_nm": 690, "reflectance_percent": 48}, "interband_ε2": {"0.5 eV": 37, "0.75 eV": 33, "1 eV": 32, "1.25 eV": 21, "1.5 eV": 17, "2 eV": 19, "3 eV": 14, "5 eV": 6.7}, "colour_CIELAB": {"L*": 76, "a*": 0, "b*": -3, "C*": 3}, "sunlight_absorbed_by_an_opaque_piece_percent": 44, "daylight_through_a_10_nm_film_percent": 23, "width_of_hyperbolic_range_eV": 0.0, "absorption_of_a_small_sphere_in_water_um2_per_um3": {"400 to 700 nm": 14, "700 to 1350 nm": 6.6}, "mean_interband_ε2_from_800_to_2500_nm": 28}, "structure": {"cell": {"a": 4.399, "c": 10.225}, "sites": [["La", "2g", 0, 0.5, 0.2537], ["Ag", "1a", 0, 0, 0], ["Au", "1b", 0.5, 0.5, 0], ["Au", "2g", 0, 0.5, 0.6215], ["Si", "1c", 0.5, 0.5, 0.5], ["Si", "1d", 0, 0, 0.5], ["Si", "2g", 0, 0.5, 0.8647]], "relaxed_in": "r²SCAN", "starting_structure": "a calculated one from the Alexandria database"}, "ground_state": {"method": "r²SCAN", "program": "dft", "energy_above_hull_meV_per_atom": 38, "magnetic_order": "none"}, "notes_on_the_results": {"notes": ["The free electrons' plasma energy is 4.17 eV (4.6 across c and 3.0 along c). The plasmon is given for light polarised across c, where the crystal conducts best. That polarisation's ε₁ first rises through zero at 1.51 eV, but with an ε₂ of 16 that is too damped to count as a plasmon. The lowest zero that is sharp, or has little loss, is the plasmon at 13.41 eV.", "For light polarised across c, the ε₂ of the transitions between bands is already over 1 at 0.3 eV, the lowest energy that is looked at, so no onset is given. A clear window, in which it stays under 1 just above the plasmon, is looked for only where the plasmon lies under 5 eV.", "At 633 nm, depending on the polarisation, it reflects 50% across c and 48% along c, a contrast of 2 points.", "The absorption of a small sphere of it in water has no strong, clear peak between 0.5 and 5 eV, but rises to 70 μm² per μm³ by 5 eV. The sphere's plasmon needs ε₁ near −3.5 and a small ε₂.", "From 2.51 eV to 3.12 eV, ε₁ is negative for one polarisation and positive for another, and that is the widest of several such stretches. But to count as hyperbolic it has to be larger in size than ε₂ in both, and no such range is 0.05 eV wide. Within that stretch it comes nearest at 2.67 eV, where ε is −2.8 + 19i across c and 2.2 + 16i along c."]}, "run_times": {"this_property": ["r²SCAN single point with independent-particle optics (10 atoms, 294 k-points, 147-point k-mesh for the optics, 140 bands, k·p interpolation between the k-points): 89 s on 4 vCPUs (AMD EPYC)."]}}